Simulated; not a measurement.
{"formula": "Tl2PaTe3", "space_group": "C2/m", "property": "relaxed structure and formation energy", "method": {"name": "r²SCAN+rVV10", "program": "dft", "known_error": "On compounds of Pa to Cm in our tests, with or without rVV10, it missed over 50 measured formation enthalpies by 0.07 to 0.08 eV per atom and 147 volumes by 2.2% on average. Its competing phases and elements may have used any of our builds. Put on one zero, their energies agreed within 0.13 meV per atom in nine of ten, but about one magnetic run in fifty ended in another state."}, "notes": ["A learned potential took the relaxation's first steps, and DFT finished it. No distortion of lower symmetry was looked for, except any that an order of spins or orbitals brings, so the crystal may be unstable against one.", "The hull is built from a list of measured and predicted phases of these elements, in the same method. Most of those were relaxed by a learned potential and then loosely by DFT, which in a few left the potential's cell as it was.", "In our tests the cohesive energies of Th to Cm missed by up to 1 eV per atom.", "Without spin–orbit coupling, which lowers free atoms of Tl, Pb, Bi and Po, the cohesive energy is too high.", "A label such as Tl1 counts that element's sites, in the structure's order.", "Our list of phases has no other structure of this formula, so none was compared.", "Few compounds of Pa have been made, so a missing competing phase is likelier than usual.", "A partly filled 5f shell has several states in r²SCAN, and a calculation can end in one that is up to 0.1 eV per atom above the lowest, with another gap and another ranking of the magnetic orders.", "The moments on protactinium are the spins alone, without the orbital moment, which opposes the spin and is usually as large or larger. The real moments on protactinium, and their order, may be quite different, or they may vanish.", "Protactinium has no stable isotope, so this crystal is radioactive.", "With moments on an open 5f shell, the gap in r²SCAN+rVV10 was typically one to two thirds of HSE06's in our tests, both without spin–orbit coupling, which may narrow them.", "r²SCAN+rVV10 can choose the wrong magnetic order, or give one to a crystal that really has none."], "values": {"formation_energy_eV_per_atom": -0.735, "energy_above_hull_meV_per_atom": 0, "cohesive_energy_eV_per_atom": 3.92, "band_gap_eV": 0.85, "gap_is_direct": true, "least_direct_gap_eV": 0.85, "density_g_per_cm3": 7.82, "volume_Å3_per_atom": 36.19, "magnetic_order": "antiferromagnetic", "kind_of_order_is_decided_in_this_method": true, "net_moment_μB_per_formula_unit": 0.0, "dimensions_of_bonding": 3, "is_polar": false, "nearest_neighbours_Å": {"Pa–Te": 3.08, "Tl–Te": 3.32}, "neighbours": {"Tl1": "6 Te (2 at 3.32 and 4 at 3.51 Å) [TlTe₆ octahedron, angles 80 to 100°]", "Tl2": "6 Te (2 at 3.33 and 4 at 3.41 Å) [TlTe₆ octahedron, angles 84 to 96°]", "Tl3": "6 Te (2 at 3.35, 2 at 3.48 and 2 at 3.53 Å) [TlTe₆ octahedron, angles 79 to 106°]", "Pa": "6 Te (2 at 3.08 and 4 at 3.11 Å) [PaTe₆ octahedron, angles 83 to 98°]", "Te1": "2 Pa at 3.08 Å and 4 Tl (1 at 3.32, 1 at 3.33 and 2 at 3.48 Å)", "Te2": "2 Pa at 3.11 Å and 4 Tl at 3.35 to 3.53 Å"}, "lowest_mixture_of_other_formulas": [{"formula": "Tl2Pa2Te5", "space_group": "Cmce", "share_of_atoms": 0.75, "formation_energy_eV_per_atom": -0.834, "structure_is_from": "OQMD"}, {"formula": "Tl2Te", "space_group": "C2/c", "share_of_atoms": 0.25, "formation_energy_eV_per_atom": -0.342, "structure_is_from": "the Materials Project"}], "energy_above_that_mixture_meV_per_atom": -24}, "structure": {"cell": {"a": 8.003, "b": 13.65, "c": 8.353, "beta": 107.88}, "sites": [["Tl", "2a", 0, 0, 0], ["Tl", "2d", 0, 0.5, 0.5], ["Tl", "4g", 0, 0.3458, 0], ["Pa", "4h", 0, 0.1691, 0.5], ["Te", "4i", 0.21, 0, 0.7134], ["Te", "8j", 0.2414, 0.1812, 0.2712]], "relaxed_in": "r²SCAN+rVV10", "before_relaxation": {"source": "a calculated one from the Alexandria database", "space_group": "C2/m", "cell": {"a": 7.991, "b": 13.696, "c": 8.511, "beta": 107.71}, "sites": [["Tl", "2a", 0, 0, 0], ["Tl", "2d", 0, 0.5, 0.5], ["Tl", "4g", 0, 0.345, 0], ["Pa", "4h", 0, 0.1692, 0.5], ["Te", "4i", 0.2062, 0, 0.7104], ["Te", "8j", 0.2414, 0.1825, 0.2759]]}}, "notes_on_the_results": {"notes": ["Through their 6 Te, Tl1 and Tl3 each share edges with 8 Tl and 4 Pa, and corners with 2 Tl (Tl–Te–Tl 167 to 172°) and 4 Pa. Through its 6 Te, Tl2 shares edges with 6 Tl and 6 Pa, and corners with 6 Tl (Tl–Te–Tl 167 to 172°). Through its 6 Te, Pa shares edges with 9 Tl and 3 Pa, and corners with 6 Tl.", "The formation energy is relative to hcp Tl, tetragonal Pa and trigonal Te.", "The relaxed crystal is itself among the listed phases, one from Alexandria.", "The band gap is direct, at the zone-boundary point k = (0.5, 0.5, −0.5). The valence bands are as high at the zone-boundary point k = (0, 1, 0.5), to within 0.01 eV. The calculation leaves out spin–orbit coupling, which may narrow or close its gap. In our tests on 202 insulators with thallium, it took 0.15 eV off the gap in the median, and up to 1.0. Here k is in the reciprocal axes of the conventional cell.", "Its bands and formation energy have no values with spin–orbit coupling, since the further runs for that didn't find the crystal's gap again, even without the coupling. In r²SCAN+rVV10 their gaps are 0.60 eV with it and 0.63 eV without it, on their own k-mesh."]}, "run_times": {"relaxation_and_ground_state": ["The learned potential PET-MAD, first guess at the structure, which DFT may not use (12 atoms): 20 s on 4 vCPUs (AMD EPYC).", "r²SCAN+rVV10 single point, 5 runs (12 atoms): from 12 s (30 k-points, light settings) to 69 s (30 k-points, spin-polarised, light settings) on 4 vCPUs, summing to 2.3 min.", "r²SCAN+rVV10 single point, 11 runs (spin-polarised): from 6 s (12 atoms, 42 k-points, light settings) to 45 s (12 atoms, 128 k-points) on 16 vCPUs, summing to 2.6 min.", "r²SCAN+rVV10 relaxation, 4 runs (12 atoms, spin-polarised): from 21 s (45 k-points, 7 steps) to 42 s (100 k-points, 2 steps) on 16 vCPUs (AMD EPYC), summing to 1.8 min.", "r²SCAN+rVV10 single point with band energies, 3 runs (12 atoms, spin-polarised): from 12 s (30 k-points, bands at 13 k-points) to 95 s (100 k-points, bands at 35 k-points) on 16 vCPUs, summing to 2.5 min.", "r²SCAN+rVV10+SOC single point with band energies, 2 runs (12 atoms, 30 k-points): 29 s (bands at 13 k-points) and 60 s (with a search for the band edges over many further k-points) on 16 vCPUs (AMD EPYC).", "Together these used 2.4 vCPU-hours."]}}